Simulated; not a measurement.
{"formula": "HfAs2O7", "space_group": "P2_1/c", "property": "point defect", "of": {"defect": "As on Hf's site"}, "method": {"name": "HSE06 supercell at one k-point, with the atoms held where r²SCAN left them after a search in PBEsol, and corrected for its size", "program": "VASP 6.6.1, with our DFT code for the band gap and the permittivities, and pydefect 0.10.1 for the correction"}, "notes": ["Charges from +1 to −1 were calculated, in a supercell of 80 atoms whose images lie 10.2 Å apart. There, at one mean-value k-point, away from Γ, VASP relaxed eleven defect structures with PBEsol, and then, with r²SCAN, the best at each charge that the defect held. A relaxation stops, often at its first step in the second functional, once it is predicted to gain under 4 meV more in the first or 8 meV in the second, and that gain is counted. One that runs out of steps may have up to 50 meV left. The size correction (after Kumagai and Oba) uses a static permittivity of 8.0 to 8.5 by axis.", "VASP then ran HSE06 on three of the defect's structures and on the perfect cell, with the atoms held. Those are the states that were stable in r²SCAN or might become so, and the hybrid hasn't tested any other charge. The valence-band top is the perfect cell's highest level, moved by r²SCAN's step from its k-point to the true top, and the gap of 6.2 eV is HSE06's by our DFT code. These values leave out spin–orbit coupling, which hardly changes the ground state's gap.", "Only the nearest neighbours are listed, so longer bonds may be left out.", "The remaining notes are on the crystal's structure and ground state.", "The gap in r²SCAN is typically 20 to 30% too narrow, by our tests."], "caution": "Some of these results are doubtful; see the notes after them.", "structure": {"cell": {"a": 5.423, "b": 13.27, "c": 10.186, "beta": 121.48}, "sites": [["Hf", "4e", 0.1314, 0.1531, 0.345], ["As", "4e", 0.2828, 0.6865, 0.5653], ["As", "4e", 0.3901, 0.0204, 0.69], ["O", "4e", 0.0191, 0.6768, 0.3828], ["O", "4e", 0.1395, 0.5282, 0.2186], ["O", "4e", 0.1822, 0.7457, 0.1666], ["O", "4e", 0.2676, 0.1197, 0.5729], ["O", "4e", 0.3294, 0.5623, 0.6314], ["O", "4e", 0.4036, 0.2233, 0.9112], ["O", "4e", 0.4621, 0.0665, 0.3649]], "relaxed_in": "r²SCAN", "starting_structure": "a guess, made by putting other elements into another crystal's structure, and relaxing or resizing it with learned potentials"}, "values": {"host_band_gap_eV": 6.24, "stable_charges": [1, -1], "transition_levels": [{"charges": "+1/-1", "above_valence_band_eV": 3.36, "below_conduction_band_eV": 2.88}]}, "ground_state": {"method": "r²SCAN", "program": "our DFT code", "energy_above_hull_meV_per_atom": 0, "magnetic_order": "none"}, "notes_on_the_results": {"notes": ["As the Fermi level rises through the gap, the defect's charge goes from +1 to −1. (+1/−1) lies 3.36 eV above the valence-band top and 2.88 eV below the conduction-band bottom. It takes more than one electron at once (negative U), and there the charge 0 lies 0.19 eV higher.", "Counting from the valence-band top, the study from r²SCAN's energies, in the same gap, has (+1/−1) at 3.30 eV.", "At a charge of +1, it has 6 O at 1.85 Å, where Hf had 6 O at 2.04 to 2.08 Å. At a charge of −1, it has 6 O at 2.05 to 2.13 Å, where Hf had 6 O at 2.04 to 2.08 Å.", "HSE06 often makes so wide a gap too narrow, by a few tenths of an eV or, in the widest, by over 2 eV, so levels may lie further from one edge or both than is given, and one just inside the true gap may be missed."], "on_the_method": {"known_error": "This sort of defect wasn't checked systematically, but donors' levels deeper than 0.1 eV were 0.3 eV from measured ones on average, and anion vacancies' 0.5 eV."}}, "run_times": {"this_property": ["Our DFT code, r²SCAN single point (40 atoms, 24 k-points): 13 s on 16 vCPUs (AMD EPYC).", "Our DFT code, HSE06 single point (40 atoms, 12 k-points): 2.5 min on 32 vCPUs (AMD EPYC).", "Our DFT code, r²SCAN single point with band energies (40 atoms, 40 k-points, bands at 4 k-points): 18 s on 16 vCPUs (AMD EPYC).", "Our DFT code, r²SCAN DFPT Γ-point phonons, permittivity and Born charges with their ground state (40 atoms, 24 k-points, further k-points of its own for the field's response): 3.9 min on 16 vCPUs (AMD EPYC).", "pydefect, finite-size charge corrections, 12 runs: 2 to 3 s each on 4 vCPUs (AMD EPYC), summing to 25 s.", "Its runs, timed or not, include those on the perfect crystal, and the semilocal search for the defect's structures."]}}